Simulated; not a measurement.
{"formula": "Ba2BiI", "space_group": "R-3m", "property": "spin–orbit splittings at the band edges", "method": {"name": "r²SCAN with spin–orbit coupling", "program": "dft", "known_error": "In our tests on 11 semiconductors with no atom heavier than tellurium, r²SCAN's split-off energies were typically 5% under the measured ones (in Carrier and Wei, arXiv:cond-mat/0403409), while its gaps are usually too narrow, and its spin splittings have had only one test against measurement (Sakano et al., arXiv:1205.3005)."}, "notes": ["The bands, and so the gap, were made self-consistent with spin–orbit coupling, with no atom moved.", "The crystal has an inversion, which with time reversal keeps every level twofold, so no band's spins are split.", "Coordinates of k are in the reciprocal axes of the conventional cell.", "The remaining notes are on the crystal's structure and ground state.", "The ground state's two gaps alone don't show whether spin–orbit coupling has inverted the bands.", "Without spin–orbit coupling, the gap in r²SCAN+rVV10 of a compound of Pb, Bi or Po can be far wider than the real one, as it is in PbTe and Bi₂Te₃.", "With spin–orbit coupling a gap in r²SCAN+rVV10 is usually too narrow, unless the bands are inverted, so it needn't be nearer the real one than the gap without."], "caution": "Some of these results are doubtful; see the notes after them.", "structure": {"cell": {"a": 5.106, "c": 24.493}, "sites": [["Ba", "6c", 0, 0, 0.259], ["Bi", "3a", 0, 0, 0], ["I", "3b", 0, 0, 0.5]], "relaxed_in": "r²SCAN+rVV10", "starting_structure": "a calculated one, made by putting other elements into a structure from the Materials Project or the Crystallography Open Database and relaxing it with the learned potential PET-OMat"}, "values": {"r²SCAN_gap_without_the_coupling_eV": 1.11, "r²SCAN_gap_with_the_coupling_eV": 0.67, "valence_top_at": "Γ", "conduction_bottom_at": "zone-boundary point k = (0, 0.5, 1)", "valence_spin_splitting_meV": 0, "valence_spin_splitting_coefficient_α_eV_Å": 0, "conduction_spin_splitting_meV": 0, "conduction_spin_splitting_coefficient_α_eV_Å": 0}, "ground_state": {"method": "r²SCAN+rVV10", "program": "dft", "energy_above_hull_meV_per_atom": 0, "magnetic_order": "none"}, "notes_on_the_results": {"notes": ["In so narrow a gap the coupling may have inverted the bands, which this calculation doesn't check.", "Without the coupling, the valence edge at Γ has three levels within 592 meV. With it, the second pair of levels there lies 412 meV lower than the first, and the third 1.73 eV lower. The closest fit to one threefold level has a split-off energy of 1.44 eV. That doesn't count as a value, since levels so far apart may be unrelated, and fit by chance.", "Without the coupling, the conduction edge isn't a threefold level that lies clear of the other bands, so it gets no split-off energy."]}, "run_times": {"this_property": ["r²SCAN single point, 2 runs (4 atoms): 4 s (49 k-points) and 8 s (242 k-points) on 4 vCPUs (Intel Xeon).", "r²SCAN single point with band energies, 2 runs (4 atoms, 49 k-points): 5 s (bands at 8 k-points) and 7 s (bands at 36 k-points) on 4 vCPUs (Intel Xeon).", "r²SCAN+SOC single point with band energies (4 atoms, 49 k-points, with a search for the band edges over many further k-points): 9 s on 16 vCPUs (Intel Xeon).", "Together these used 4.0 vCPU-minutes."]}}